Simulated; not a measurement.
{"formula": "Ti6Ge5", "space_group": "Ibam", "property": "phonon spectrum", "method": {"name": "harmonic phonons by finite displacements in r²SCAN", "program": "The DFT code for the forces and phonopy 4.13 for the interpolation, with our own scripts for the force constants and sums", "known_error": "In our tests on crystals that r²SCAN makes metals without moments, the entropy at 298 K was typically 2% from the measured one and at worst 13% too low (13 crystals), the highest optical frequency at Γ, without any longitudinal shift, typically 4% and at worst 14% (14), and the zone's boundary wasn't tested."}, "notes": ["The force constants are from frozen waves at 12 distinct wavevectors, on a superlattice that is at least 18 Å across.", "The k-mesh stands for a supercell 38 Å across, and not the 48 or more that we aim at in a metal, to keep within our limits on one calculation's memory and time.", "The electrons are smeared by 0.15 eV, which weakens any anomaly that comes from the Fermi surface.", "The sums over the modes are given whether or not the crystal survives to each temperature, and leave out anharmonicity, thermal expansion and the electrons' part.", "The k-points can move a metal's low modes far: in our tests a denser mesh raised one by half in one metal, and made a large imaginary one real in another.", "An instability that the Fermi surface causes between the calculated wavevectors could be missed, as could a weak one to a uniform strain.", "The Debye temperature is that of a Debye spectrum with the same mean frequency, and can lie far from the usual one, which rests on the sound waves.", "The dispersion's lines are in the reciprocal axes of the conventional cell, and run from Γ up to the wave that doubles the primitive cell.", "Wavevectors q are in the reciprocal axes of the conventional cell. After ≡ comes the shortest equivalent one."], "structure": {"cell": {"a": 7.933, "b": 16.88, "c": 5.21}, "sites": [["Ti", "8g", 0, 0.3086, 0.25], ["Ti", "8j", 0.1132, 0.142, 0], ["Ti", "8j", 0.242, 0.4372, 0], ["Ge", "4a", 0, 0, 0.25], ["Ge", "8j", 0.0974, 0.5678, 0], ["Ge", "8j", 0.2005, 0.7892, 0]], "relaxed_in": "r²SCAN", "starting_structure": "a measured one from the Crystallography Open Database"}, "values": {"has_imaginary_modes": false, "highest_frequency_cm-1": 379, "optical_frequencies_at_gamma_cm-1": [97, 98, 114, 115, 116, 117, 118, 119, 124, 127, 127, 130, 134, 135, 140, 140, 143, 144, 153, 154, 158, 163, 166, 170, 173, 174, 179, 180, 180, 182, 210, 212, 212, 216, 217, 217, 225, 231, 232, 235, 241, 248, 250, 252, 256, 256, 262, 276, 276, 278, 279, 283, 295, 296, 296, 299, 302, 325, 334, 347, 347, 374, 379], "frequencies_at_zone_boundary_cm-1": {"q = (0, 0, 1) ≡ (0, 1, 0)": [63, 68, 70, 75, 99, 102, 118, 119, 120, 120, 120, 124, 131, 131, 133, 139, 145, 151, 151, 154, 154, 158, 159, 160, 162, 163, 165, 168, 170, 172, 176, 176, 182, 202, 203, 206, 209, 210, 212, 214, 215, 216, 221, 241, 246, 250, 250, 252, 258, 262, 276, 277, 280, 287, 289, 293, 297, 304, 308, 312, 334, 342, 346, 347, 371, 375], "q = (1/2, 1/2, 0)": [79, 80, 84, 86, 101, 111, 112, 113, 117, 117, 121, 121, 125, 128, 135, 135, 137, 139, 143, 143, 151, 157, 161, 163, 163, 168, 169, 172, 174, 174, 176, 176, 186, 199, 201, 205, 212, 212, 212, 214, 216, 223, 237, 243, 246, 248, 253, 255, 263, 268, 269, 270, 281, 289, 289, 290, 298, 305, 305, 307, 333, 340, 345, 347, 376, 377], "q = (0, 1/2, 1/2)": [97, 97, 109, 109, 110, 110, 115, 115, 120, 120, 127, 127, 131, 131, 139, 139, 143, 143, 146, 146, 152, 152, 154, 154, 161, 161, 162, 162, 171, 171, 180, 180, 181, 181, 200, 200, 208, 208, 215, 215, 221, 221, 247, 247, 253, 253, 257, 257, 262, 262, 282, 282, 286, 286, 296, 296, 301, 301, 310, 310, 316, 316, 348, 348, 351, 351], "q = (1/2, 0, 1/2)": [101, 101, 105, 105, 112, 112, 121, 121, 122, 122, 128, 128, 132, 132, 134, 134, 140, 140, 144, 144, 149, 149, 154, 154, 160, 160, 166, 166, 173, 173, 179, 179, 185, 185, 199, 199, 207, 207, 218, 218, 226, 226, 245, 245, 249, 249, 257, 257, 257, 257, 281, 281, 287, 287, 297, 297, 304, 304, 308, 308, 319, 319, 347, 347, 352, 352]}, "dispersion_cm-1": {"(ζ, 0, 0)": {"ζ = 0": [0, 0, 0, 97, 98, 114, 115, 116, 117, 118, 119, 123, 127, 127, 130, 134, 135, 140, 140, 143, 144, 153, 155, 157, 163, 166, 170, 173, 173, 179, 180, 181, 182, 210, 212, 212, 216, 217, 217, 225, 231, 232, 235, 241, 248, 250, 252, 256, 256, 262, 276, 276, 278, 279, 283, 295, 296, 296, 299, 302, 325, 334, 347, 347, 374, 379], "ζ = 1/2": [77, 77, 91, 94, 98, 104, 112, 114, 114, 114, 123, 124, 126, 130, 131, 131, 136, 138, 145, 146, 149, 155, 162, 162, 163, 167, 169, 169, 174, 175, 180, 180, 187, 197, 205, 210, 211, 212, 214, 214, 216, 221, 229, 243, 245, 248, 252, 257, 260, 267, 269, 276, 279, 289, 290, 290, 298, 305, 306, 307, 332, 340, 345, 347, 377, 377], "ζ = 1": [63, 68, 70, 75, 99, 102, 118, 119, 120, 120, 120, 124, 131, 131, 133, 139, 145, 151, 151, 154, 154, 158, 159, 160, 162, 163, 165, 168, 170, 172, 176, 176, 182, 202, 203, 206, 209, 210, 212, 214, 215, 216, 221, 241, 246, 250, 250, 252, 258, 262, 276, 277, 280, 287, 289, 293, 297, 304, 308, 312, 334, 342, 346, 347, 371, 375]}, "(0, ζ, 0)": {"ζ = 0": [0, 0, 0, 97, 98, 114, 115, 116, 117, 118, 119, 123, 127, 127, 130, 134, 135, 140, 140, 143, 144, 153, 155, 157, 163, 166, 170, 173, 173, 179, 180, 181, 182, 210, 212, 212, 216, 217, 217, 225, 231, 232, 235, 241, 248, 250, 252, 256, 256, 262, 276, 276, 278, 279, 283, 295, 296, 296, 299, 302, 325, 334, 347, 347, 374, 379], "ζ = 1/2": [35, 37, 65, 89, 96, 99, 117, 117, 120, 120, 122, 129, 130, 130, 130, 137, 139, 139, 142, 144, 153, 154, 155, 156, 165, 167, 169, 172, 173, 173, 175, 183, 188, 207, 209, 211, 212, 212, 215, 217, 217, 226, 232, 241, 248, 248, 250, 251, 256, 262, 275, 276, 279, 284, 287, 294, 298, 302, 303, 306, 330, 338, 346, 347, 372, 377], "ζ = 1": [63, 68, 70, 75, 99, 102, 118, 119, 120, 120, 120, 124, 131, 131, 133, 139, 145, 151, 151, 154, 154, 158, 159, 160, 162, 163, 165, 168, 170, 172, 176, 176, 182, 202, 203, 206, 209, 210, 212, 214, 215, 216, 221, 241, 246, 250, 250, 252, 258, 262, 276, 277, 280, 287, 289, 293, 297, 304, 308, 312, 334, 342, 346, 347, 371, 375]}, "(0, 0, ζ)": {"ζ = 0": [0, 0, 0, 97, 98, 114, 115, 116, 117, 118, 119, 123, 127, 127, 130, 134, 135, 140, 140, 143, 144, 153, 155, 157, 163, 166, 170, 173, 173, 179, 180, 181, 182, 210, 212, 212, 216, 217, 217, 225, 231, 232, 235, 241, 248, 250, 252, 256, 256, 262, 276, 276, 278, 279, 283, 295, 296, 296, 299, 302, 325, 334, 347, 347, 374, 379], "ζ = 1/2": [95, 101, 106, 108, 108, 110, 115, 120, 122, 122, 124, 127, 128, 130, 140, 142, 142, 144, 145, 146, 148, 151, 154, 154, 155, 158, 168, 171, 171, 172, 172, 180, 180, 183, 200, 204, 206, 207, 214, 215, 220, 223, 246, 250, 251, 253, 256, 257, 260, 264, 282, 282, 286, 286, 293, 299, 301, 302, 308, 309, 314, 319, 346, 349, 350, 353], "ζ = 1": [63, 68, 70, 75, 99, 102, 118, 119, 120, 120, 120, 124, 131, 131, 133, 139, 145, 151, 151, 154, 154, 158, 159, 160, 162, 163, 165, 168, 170, 172, 176, 176, 182, 202, 203, 206, 209, 210, 212, 214, 215, 216, 221, 241, 246, 250, 250, 252, 258, 262, 276, 277, 280, 287, 289, 293, 297, 304, 308, 312, 334, 342, 346, 347, 371, 375]}}, "density_of_states": {"bin_width_cm-1": 20, "percent_of_modes": [0, 0, 0, 1, 3, 10, 11, 11, 11, 5, 8, 5, 9, 4, 8, 5, 2, 5, 2]}, "mean_frequency_cm-1": 204, "mean_frequency_by_element_cm-1": {"Ti": 225, "Ge": 179}, "debye_temperature_of_the_mean_frequency_K": 391, "widest_gap_cm-1": 0, "zero_point_energy_meV_per_atom": 37.9, "vibrational_free_energy_meV_per_atom": {"50 K": 38, "100 K": 35, "200 K": 21, "298 K": -4, "600 K": -121, "1000 K": -336}, "vibrational_entropy_J_per_K_mol_atoms": {"50 K": 1.6, "100 K": 7.6, "200 K": 19.6, "298 K": 28.4, "600 K": 45.0, "1000 K": 57.5}, "isochoric_heat_capacity_J_per_K_mol_atoms": {"50 K": 4.6, "100 K": 13.2, "200 K": 20.6, "298 K": 22.8, "600 K": 24.4, "1000 K": 24.7}, "isochoric_specific_heat_at_298_K_J_per_g_K": 0.386, "mean_on_site_force_constant_N_per_m": {"Ti": 159, "Ge": 158}, "rms_displacement_along_one_axis_at_298_K_Å": {"Ti": 0.072, "Ge": 0.071}, "rms_displacement_along_one_axis_at_0_K_Å": {"Ti": 0.043, "Ge": 0.039}, "rms_displacement_by_axis_at_298_K_Å": {"Ti": {"a": 0.069, "b": 0.071, "c": 0.074}, "Ge": {"a": 0.066, "b": 0.069, "c": 0.077}}}, "ground_state": {"method": "r²SCAN", "program": "dft", "energy_above_hull_meV_per_atom": 15, "magnetic_order": "none"}, "notes_on_the_results": {"notes": ["The zone's boundary is listed only where a wave doubles the cell. The softest mode there has 58% of its kinetic energy on Ge and 42% on Ti, and moves the atoms mostly along c. Ge moves furthest.", "The spectrum has no gap wider than 6 cm⁻¹."]}, "run_times": {"this_property": ["r²SCAN single point, 51 runs: from 14 s (22 atoms, 128 k-points) to 5.8 min (44 atoms, 64 k-points) on 16 vCPUs, summing to 81 min.", "r²SCAN single point, 145 runs: from 57 s (44 atoms, 64 k-points) to 5.3 min (88 atoms, 32 k-points) on 16 vCPUs, summing to 7.9 h.", "phonopy, phonon spectrum and thermal properties from given force constants (22 atoms): 4 s on 4 vCPUs (AMD EPYC).", "phonopy, phonon density of states from given force constants (22 atoms): 3 s on 4 vCPUs (AMD EPYC).", "phonopy, phonon dispersion from given force constants (22 atoms): 2 s on 4 vCPUs (AMD EPYC).", "Together these used 147 vCPU-hours."]}}